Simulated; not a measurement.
{"series": "Films of WPt2 (space group Immm) with diffuse faces", "what_changes": "the face and the current's direction", "about": "These values are gathered from the members' own records, and the series may have further members that aren't given here. A pair of members is compared in the methods that have both. The methods disagree on it if two put it in opposite orders, each by more than any stated margin, and it's otherwise too close to tell if one is within that margin. Signs are counted likewise. A percentage is null where the mean size is within the margin. Agreement between methods doesn't show that they're right.", "quantities": [{"quantity": "the resistivity at 10 nm and 295 K, in µΩ cm", "methods_and_checks": ["Plane-wave PAW DFT, on perfect crystals, each at its functional's own 0 K lattice. Each film or square line is a flawless single crystal at 295 K, with the bulk's bands, and with walls that are assumed to scatter every electron diffusely. Grain boundaries, liners, surface states and confinement are left out, so the narrowest widths only show that model's limit. It's solved in the relaxation-time approximation, in which each state takes the transport time of the nearest patch of the Fermi surface in the bulk's full Boltzmann solution for scattering by phonons. A mean is over 192 evenly spread orientations, as for long grains in series. This model passed its lab check on elemental metals' films. With diffuse faces the main method differed from 16 measured rises in resistivity of thin single-crystal films, of 6 elemental metals and nearly all from one laboratory, by 39% on average (12 too low), where our limit for passing is 50%, and gave about half of the one magnet's. It differed from 12 less certain values by a factor of 1.5 on average. An earlier study of this model missed a stricter limit on more films. Lines are unchecked. No compound has a firm check. The indices count a conventional cell whose a, b and c are 2.77, 3.96 and 8.30 Å."], "members": [{"member": "(001), with the current along [100]", "r²SCAN": 10.2, "PBEsol": 8.61, "RPBE": 10.9, "r²SCAN with spin–orbit coupling": 11.0}, {"member": "(001), with the current at right angles to [100]", "r²SCAN": 25.2, "PBEsol": 23.0, "RPBE": 26.8, "r²SCAN with spin–orbit coupling": 28.3}, {"member": "(100), with the current along [010]", "r²SCAN": 28.7, "PBEsol": 26.7, "RPBE": 30.4, "r²SCAN with spin–orbit coupling": 33.2}, {"member": "(100), with the current at right angles to [010]", "r²SCAN": 50.4, "PBEsol": 44.2, "RPBE": 52.8, "r²SCAN with spin–orbit coupling": 69.2}, {"member": "(010), with the current along [100]", "r²SCAN": 11.0, "PBEsol": 9.36, "RPBE": 11.7, "r²SCAN with spin–orbit coupling": 12.2}, {"member": "(010), with the current at right angles to [100]", "r²SCAN": 50.2, "PBEsol": 43.2, "RPBE": 52.3, "r²SCAN with spin–orbit coupling": 69.1}, {"member": "(110), with the current along [1-11]", "r²SCAN": 43.1, "PBEsol": 37.6, "RPBE": 45.2, "r²SCAN with spin–orbit coupling": 57.3}, {"member": "(110), with the current at right angles to [1-11]", "r²SCAN": 29.4, "PBEsol": 26.2, "RPBE": 31.0, "r²SCAN with spin–orbit coupling": 36.1}, {"member": "(101), with the current along [010]", "r²SCAN": 28.5, "PBEsol": 26.5, "RPBE": 30.1, "r²SCAN with spin–orbit coupling": 32.8}, {"member": "(101), with the current at right angles to [010]", "r²SCAN": 47.5, "PBEsol": 41.3, "RPBE": 49.7, "r²SCAN with spin–orbit coupling": 64.6}, {"member": "(011), with the current along [100]", "r²SCAN": 10.8, "PBEsol": 9.22, "RPBE": 11.5, "r²SCAN with spin–orbit coupling": 12.0}, {"member": "(011), with the current at right angles to [100]", "r²SCAN": 44.5, "PBEsol": 38.3, "RPBE": 46.6, "r²SCAN with spin–orbit coupling": 60.3}, {"member": "(111), with the current along [1-10]", "r²SCAN": 22.3, "PBEsol": 20.3, "RPBE": 23.6, "r²SCAN with spin–orbit coupling": 25.1}, {"member": "(111), with the current at right angles to [1-10]", "r²SCAN": 47.9, "PBEsol": 41.5, "RPBE": 50.1, "r²SCAN with spin–orbit coupling": 65.0}], "agreement": {"margin": 0.3, "all methods": {"on_each_member's_sign": {"agree": 14, "disagree": 0}, "on_each_pair's_order": {"agree": 85, "disagree": 1, "too_close_to_tell": 5}}, "PBEsol against r²SCAN": {"on_each_member's_sign": {"agree": 14, "disagree": 0}, "on_each_pair's_order": {"agree": 85, "disagree": 1, "too_close_to_tell": 5}, "mean_difference": -3.84, "mean_absolute_difference_as_percent_of_the_mean_size": 11.9, "mean_absolute_difference_in_changes_between_members_as_percent_of_their_mean_size": 14.1}, "RPBE against r²SCAN": {"on_each_member's_sign": {"agree": 14, "disagree": 0}, "on_each_pair's_order": {"agree": 88, "disagree": 0, "too_close_to_tell": 3}, "mean_difference": 1.64, "mean_absolute_difference_as_percent_of_the_mean_size": 5.1, "mean_absolute_difference_in_changes_between_members_as_percent_of_their_mean_size": 3.8}, "r²SCAN with spin–orbit coupling against r²SCAN": {"on_each_member's_sign": {"agree": 14, "disagree": 0}, "on_each_pair's_order": {"agree": 88, "disagree": 0, "too_close_to_tell": 3}, "mean_difference": 9.04, "mean_absolute_difference_as_percent_of_the_mean_size": 28.1, "mean_absolute_difference_in_changes_between_members_as_percent_of_their_mean_size": 47.8}}}]}